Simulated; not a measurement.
{"series": "GaN with n Lu on cation sites, in a cell of 48 formula units, as a film at +3% strain", "what_changes": "the number n", "about": "These values are gathered from the members' own records, and the series may have further members that aren't given here. A pair of members is compared in the methods that have both. The methods disagree on it if two put it in opposite orders, each by more than any stated margin, and it's otherwise too close to tell if one is within that margin. Signs are counted likewise. A percentage is null where the mean size is within the margin. Agreement between methods doesn't show that they're right.", "quantities": [{"quantity": "the wurtzite phase's gap, in eV", "methods_and_checks": ["DFT, from structures that the learned potential PET-MAD proposed. Each semilocal functional has its own relaxations, and any other method is a single point on those of r²SCAN+rVV10. A film is a bulk cell, strained from its own composition's stress-free wurtzite phase. The gap counts a defect's level. The nearest checks against measurements follow. The HSE06 gap, against AlScN, AlBN, AlYN and ZnMgO films: 12% off on 13 values (mark 10%); the changes are 39% off; 7 of 8 go the right way. This missed our marks."], "members": [{"member": "n = 0 (Ga48N48)", "r²SCAN+rVV10": 1.98, "r²SCAN": 1.97, "PBEsol": 1.52, "LDA": 1.76, "HSE06": 2.85, "G₀W₀@r²SCAN": 3.12}, {"member": "n = 4 (Ga44Lu4N48)", "r²SCAN+rVV10": 1.95, "r²SCAN": 1.95, "PBEsol": 1.51, "LDA": 1.74, "HSE06": 2.8}, {"member": "n = 8 (Ga40Lu8N48)", "r²SCAN+rVV10": 1.94, "r²SCAN": 1.94, "PBEsol": 1.52, "LDA": 1.73, "HSE06": 2.78}, {"member": "n = 16 (Ga32Lu16N48)", "r²SCAN+rVV10": 1.94, "r²SCAN": 1.96, "PBEsol": 1.53, "LDA": 1.72, "HSE06": 2.75}], "agreement": {"margin": 0.03, "all methods": {"on_each_member's_sign": {"agree": 4, "disagree": 0}, "on_each_pair's_order": {"agree": 0, "disagree": 0, "too_close_to_tell": 6}}, "r²SCAN against r²SCAN+rVV10": {"on_each_member's_sign": {"agree": 4, "disagree": 0}, "on_each_pair's_order": {"agree": 0, "disagree": 0, "too_close_to_tell": 6}, "mean_difference": 0.0025, "mean_absolute_difference_as_percent_of_the_mean_size": 0.4, "mean_absolute_difference_in_changes_between_members_as_percent_of_their_mean_size": null}, "PBEsol against r²SCAN+rVV10": {"on_each_member's_sign": {"agree": 4, "disagree": 0}, "on_each_pair's_order": {"agree": 0, "disagree": 0, "too_close_to_tell": 6}, "mean_difference": -0.432, "mean_absolute_difference_as_percent_of_the_mean_size": 22.2, "mean_absolute_difference_in_changes_between_members_as_percent_of_their_mean_size": null}, "LDA against r²SCAN+rVV10": {"on_each_member's_sign": {"agree": 4, "disagree": 0}, "on_each_pair's_order": {"agree": 1, "disagree": 0, "too_close_to_tell": 5}, "mean_difference": -0.215, "mean_absolute_difference_as_percent_of_the_mean_size": 11.0, "mean_absolute_difference_in_changes_between_members_as_percent_of_their_mean_size": null}, "HSE06 against r²SCAN+rVV10": {"on_each_member's_sign": {"agree": 4, "disagree": 0}, "on_each_pair's_order": {"agree": 2, "disagree": 0, "too_close_to_tell": 4}, "mean_difference": 0.843, "mean_absolute_difference_as_percent_of_the_mean_size": 43.1, "mean_absolute_difference_in_changes_between_members_as_percent_of_their_mean_size": null}}}, {"quantity": "the barrier to uniform reversal by the layered hexagonal structure, in meV per formula unit", "methods_and_checks": ["DFT, from structures that the learned potential PET-MAD proposed. Each semilocal functional has its own relaxations, and any other method is a single point on those of r²SCAN+rVV10. A film is a bulk cell, strained from its own composition's stress-free wurtzite phase. A barrier is its top over the starting state, so it leaves out the larger climb from any lower structure on the way. Barriers have no measured values. The nearest checks against measurements follow, for r²SCAN+rVV10. The steepest slope of a uniform reversal's energy against its polarisation, in stress-free cells, against alloy films' coercive fields: 4.0 times as large on 9 values (mark 50%). This missed our marks. In clamped AlScN it's 6 times. Films switch by nuclei and moving walls. That slope's relative changes, against those of coercive fields: the changes are 39% off; 12 of 14 go the right way. This met our marks."], "members": [{"member": "n = 0 (Ga48N48)", "r²SCAN+rVV10": 440.9, "r²SCAN": 444.0, "PBEsol": 421.0, "LDA": 438.9, "HSE06": 448.9, "RPA@r²SCAN": 447.3}, {"member": "n = 4 (Ga44Lu4N48)", "r²SCAN+rVV10": 373.6, "r²SCAN": 378.1, "PBEsol": 354.2, "LDA": 368.6, "HSE06": 386.2}, {"member": "n = 8 (Ga40Lu8N48)", "r²SCAN+rVV10": 315.7, "r²SCAN": 321.5, "PBEsol": 296.3, "LDA": 307.3, "HSE06": 332.5}, {"member": "n = 16 (Ga32Lu16N48)", "r²SCAN+rVV10": 210.5, "r²SCAN": 218.2, "PBEsol": 193.9, "LDA": 199.3, "HSE06": 232.6}], "agreement": {"margin": 2.0, "all methods": {"on_each_member's_sign": {"agree": 4, "disagree": 0}, "on_each_pair's_order": {"agree": 6, "disagree": 0}}, "r²SCAN against r²SCAN+rVV10": {"on_each_member's_sign": {"agree": 4, "disagree": 0}, "on_each_pair's_order": {"agree": 6, "disagree": 0}, "mean_difference": 5.28, "mean_absolute_difference_as_percent_of_the_mean_size": 1.6, "mean_absolute_difference_in_changes_between_members_as_percent_of_their_mean_size": 2.0}, "PBEsol against r²SCAN+rVV10": {"on_each_member's_sign": {"agree": 4, "disagree": 0}, "on_each_pair's_order": {"agree": 6, "disagree": 0}, "mean_difference": -18.8, "mean_absolute_difference_as_percent_of_the_mean_size": 5.6, "mean_absolute_difference_in_changes_between_members_as_percent_of_their_mean_size": 1.3}, "LDA against r²SCAN+rVV10": {"on_each_member's_sign": {"agree": 4, "disagree": 0}, "on_each_pair's_order": {"agree": 6, "disagree": 0}, "mean_difference": -6.65, "mean_absolute_difference_as_percent_of_the_mean_size": 2.0, "mean_absolute_difference_in_changes_between_members_as_percent_of_their_mean_size": 4.1}, "HSE06 against r²SCAN+rVV10": {"on_each_member's_sign": {"agree": 4, "disagree": 0}, "on_each_pair's_order": {"agree": 6, "disagree": 0}, "mean_difference": 14.9, "mean_absolute_difference_as_percent_of_the_mean_size": 4.4, "mean_absolute_difference_in_changes_between_members_as_percent_of_their_mean_size": 6.2}}}, {"quantity": "the barrier on the lowest free path found, in meV per formula unit", "methods_and_checks": ["DFT, from structures that the learned potential PET-MAD proposed. Each semilocal functional has its own relaxations, and any other method is a single point on those of r²SCAN+rVV10. A film is a bulk cell, strained from its own composition's stress-free wurtzite phase. A barrier is its top over the starting state, so it leaves out the larger climb from any lower structure on the way. On a free path the rows of atoms needn't reverse in step, so its barrier depends on the cell's size. The main method is r²SCAN+rVV10. The other methods have only the saddle that is highest in the main one. Barriers have no measured values. The nearest checks against measurements follow, for r²SCAN+rVV10. The steepest slope of a uniform reversal's energy against its polarisation, in stress-free cells, against alloy films' coercive fields: 4.0 times as large on 9 values (mark 50%). This missed our marks. In clamped AlScN it's 6 times. Films switch by nuclei and moving walls. That slope's relative changes, against those of coercive fields: the changes are 39% off; 12 of 14 go the right way. This met our marks."], "members": [{"member": "n = 0 (Ga48N48)", "r²SCAN+rVV10": 108.0, "r²SCAN": 103.0, "PBEsol": 101.2, "LDA": 107.8, "HSE06": 101.6}, {"member": "n = 4 (Ga44Lu4N48)", "r²SCAN+rVV10": 91.9, "r²SCAN": 87.6, "PBEsol": 86.3, "LDA": 91.8, "HSE06": 85.9}, {"member": "n = 8 (Ga40Lu8N48)", "r²SCAN+rVV10": 80.5, "r²SCAN": 77.1, "PBEsol": 75.3, "LDA": 80.3, "HSE06": 76.0}, {"member": "n = 16 (Ga32Lu16N48)", "r²SCAN+rVV10": 62.6, "r²SCAN": 59.4, "PBEsol": 58.9, "LDA": 62.9, "HSE06": 57.0}], "agreement": {"margin": 2.0, "all methods": {"on_each_member's_sign": {"agree": 4, "disagree": 0}, "on_each_pair's_order": {"agree": 6, "disagree": 0}}, "r²SCAN against r²SCAN+rVV10": {"on_each_member's_sign": {"agree": 4, "disagree": 0}, "on_each_pair's_order": {"agree": 6, "disagree": 0}, "mean_difference": -3.98, "mean_absolute_difference_as_percent_of_the_mean_size": 4.6, "mean_absolute_difference_in_changes_between_members_as_percent_of_their_mean_size": 4.3}, "PBEsol against r²SCAN+rVV10": {"on_each_member's_sign": {"agree": 4, "disagree": 0}, "on_each_pair's_order": {"agree": 6, "disagree": 0}, "mean_difference": -5.33, "mean_absolute_difference_as_percent_of_the_mean_size": 6.2, "mean_absolute_difference_in_changes_between_members_as_percent_of_their_mean_size": 6.6}, "LDA against r²SCAN+rVV10": {"on_each_member's_sign": {"agree": 4, "disagree": 0}, "on_each_pair's_order": {"agree": 6, "disagree": 0}, "mean_difference": -0.05, "mean_absolute_difference_as_percent_of_the_mean_size": 0.2, "mean_absolute_difference_in_changes_between_members_as_percent_of_their_mean_size": 1.1}, "HSE06 against r²SCAN+rVV10": {"on_each_member's_sign": {"agree": 4, "disagree": 0}, "on_each_pair's_order": {"agree": 6, "disagree": 0}, "mean_difference": -5.63, "mean_absolute_difference_as_percent_of_the_mean_size": 6.6, "mean_absolute_difference_in_changes_between_members_as_percent_of_their_mean_size": 4.1}}}, {"quantity": "the polarisation that reverses by the layered hexagonal structure, in μC/cm²", "methods_and_checks": ["DFT, from structures that the learned potential PET-MAD proposed. Each semilocal functional has its own relaxations, and any other method is a single point on those of r²SCAN+rVV10. A film is a bulk cell, strained from its own composition's stress-free wurtzite phase. The nearest checks against measurements follow, for r²SCAN+rVV10. The polarisation, against the remanent one of AlScN, AlBN, AlYN, AlGdN, GaScN and ZnMgO films: 7% off on 15 values (mark 10%); the changes are 37% off; 6 of 6 go the right way. This met our marks."], "members": [{"member": "n = 0 (Ga48N48)", "r²SCAN+rVV10": 123.4, "r²SCAN": 122.9, "PBEsol": 123.0, "LDA": 125.5}, {"member": "n = 4 (Ga44Lu4N48)", "r²SCAN+rVV10": 116.8, "r²SCAN": 116.7, "PBEsol": 116.7, "LDA": 118.9}, {"member": "n = 8 (Ga40Lu8N48)", "r²SCAN+rVV10": 109.9, "r²SCAN": 110.0, "PBEsol": 110.0, "LDA": 111.8}, {"member": "n = 16 (Ga32Lu16N48)", "r²SCAN+rVV10": 94.9, "r²SCAN": 95.6, "PBEsol": 95.1, "LDA": 96.4}], "agreement": {"margin": 0.3, "all methods": {"on_each_member's_sign": {"agree": 4, "disagree": 0}, "on_each_pair's_order": {"agree": 6, "disagree": 0}}, "r²SCAN against r²SCAN+rVV10": {"on_each_member's_sign": {"agree": 4, "disagree": 0}, "on_each_pair's_order": {"agree": 6, "disagree": 0}, "mean_difference": 0.05, "mean_absolute_difference_as_percent_of_the_mean_size": 0.3, "mean_absolute_difference_in_changes_between_members_as_percent_of_their_mean_size": 4.1}, "PBEsol against r²SCAN+rVV10": {"on_each_member's_sign": {"agree": 4, "disagree": 0}, "on_each_pair's_order": {"agree": 6, "disagree": 0}, "mean_difference": -0.05, "mean_absolute_difference_as_percent_of_the_mean_size": 0.2, "mean_absolute_difference_in_changes_between_members_as_percent_of_their_mean_size": 2.2}, "LDA against r²SCAN+rVV10": {"on_each_member's_sign": {"agree": 4, "disagree": 0}, "on_each_pair's_order": {"agree": 6, "disagree": 0}, "mean_difference": 1.9, "mean_absolute_difference_as_percent_of_the_mean_size": 1.7, "mean_absolute_difference_in_changes_between_members_as_percent_of_their_mean_size": 2.2}}}]}